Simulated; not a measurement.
{"material": "amorphous Hf₅₄Ti₂₂Nb₁₃Al₁₁ oxide", "family": "optical oxide films and glasses", "design": {"base": "Hf", "second": "Nb", "second_percent": 13, "third": "Ti", "third_percent": 22, "fourth": "Al", "fourth_percent": 11}, "nominal_atomic_percent": {"Al": 3.65, "Hf": 17.94, "Nb": 4.32, "O": 66.78, "Ti": 7.31}, "method": "One cell of this glass, which learned potentials quenched from the melt and DFT then relaxed. One cell's values scatter about the glass's. Springs kept the hot anions from pairing. So fast a quench leaves more disorder than a real glass has, and the composition may really crystallise or unmix. VASP then calculated the cells in r²SCAN+rVV10 at one k-point, without spin. A cell counts as relaxed if no force is over 0.15 eV/Å. A learned potential proposes how the ions follow a strain or a field, and directions in which it slides are pinned. That can leave one cell's modulus a fifth too high. The moduli are Voigt's averages, an upper bound. Neighbours are counted within 1.32 times the cation's usual distance to its three nearest anions, and their means are over the cations. The mean bond length averages each kind of bond's median. The formation energy is from the elements' crystals and molecules, whose runs had their own cutoff and k-meshes, with no correction. The electrons' responses are plain r²SCAN's. The spectrum is of independent electrons on a finer mesh, with the empty bands raised by HSE06's shift. Tauc's line is fitted where α is 30,000 to 200,000 per cm, and no gap is given where it ends well below the cells' lowest transitions. The index is at 633 nm, from ε∞ in a finite field, with that spectrum's dispersion.", "check_against_measurements": {"summary": "Against measurements on dense films and bulk glasses of oxides and oxynitrides, this method's mean error, and its root-mean-square error in a change, were: density 1% low and 5% (45 cases); Young's modulus 18% low and 21% (29 cases); index 1% high and 3% (34 cases); dielectric constant κ 3% low and 37% (76 cases); Tauc gap 13% low and 23% (31 cases, and 1 with no value). Over amorphous materials of all sorts, they were 1% high and 2% for 50 bond lengths, and 1% high and 13% for 53 coordination numbers. No formation energy or thermal conductivity was compared.", "properties": {"density": {"bar": "met", "least_change_taken_as_resolved": "12%"}, "Young's modulus": {"bar": "missed, with an error in a change of 21% (23% among films), against a bar of 11% and 64% for predicting no change", "least_change_taken_as_resolved": "26%"}, "refractive index": {"bar": "missed, with an error in a change of 4.1% among films, against a bar of 3.5% and 19% for predicting no change", "least_change_taken_as_resolved": "7%"}, "dielectric constant κ": {"bar": "missed, with an error in a change of 37% (45% among films), against a bar of 15% and 90% for predicting no change", "least_change_taken_as_resolved": "57%"}, "Tauc gap": {"bar": "missed, with an error in a change of 23%, against a bar of 9% and 39% for predicting no change", "least_change_taken_as_resolved": "26%"}, "mean bond length": {"bar": "missed, with an error in a change of 2.7% among films, against a bar of 2% and 22% for predicting no change", "least_change_taken_as_resolved": "4%"}, "mean coordination number": {"bar": "missed, with an error in a change of 13% (15% among films), against a bar of 10% and 69% for predicting no change", "least_change_taken_as_resolved": "17%"}}}, "atoms_in_the_cell": {"Al": 3, "Hf": 18, "Nb": 5, "O": 67, "Ti": 7}, "density_g_per_cm3": 6.814, "youngs_modulus_gpa": 114.637, "mean_coordination": 5.697, "mean_bond_length_angstrom": 2.019, "formation_energy_ev_per_atom": -3.436, "static_dielectric_constant": 16.126, "refractive_index": 2.083, "tauc_gap_ev": 4.694, "bulk_modulus_gpa": 92.032, "shear_modulus_gpa": 44.35, "electronic_dielectric_constant": 4.184, "hse06_gap_between_levels_at_gamma_ev": 4.711, "failures": [], "structure_from_the_learned_potential": {"cubic_cell_side_angstrom": 10.767, "positions_angstrom": {"Al": [[0.198, 9.173, 2.352], [2.645, 10.193, 4.65], [6.699, 0.974, 4.419]], "Hf": [[4.013, 5.825, 3.532], [2.61, 3.769, 0.983], [5.582, 8.431, 10.37], [7.385, 6.033, 8.867], [2.001, 0.842, 1.962], [4.235, 2.651, 3.812], [8.401, 0.494, 10.17], [9.465, 4.536, 6.038], [7.323, 5.861, 3.752], [4.559, 6.484, 6.493], [6.269, 3.681, 6.304], [3.24, 3.028, 7.953], [9.584, 1.07, 2.85], [8.684, 1.204, 6.613], [1.371, 7.158, 6.267], [3.191, 6.045, 9.455], [6.793, 9.418, 7.378], [6.155, 0.514, 1.496]], "Nb": [[3.409, 9.56, 7.651], [5.547, 8.703, 3.373], [10.24, 4.565, 2.528], [9.123, 8.274, 4.759], [1.219, 2.095, 5.356]], "O": [[7.534, 7.972, 3.614], [3.105, 1.035, 3.903], [3.583, 7.921, 10.512], [9.538, 2.958, 2.083], [8.051, 3.047, 7.069], [5.105, 9.463, 1.506], [1.841, 9.73, 3.138], [5.593, 2.089, 5.273], [5.946, 1.9, 2.908], [9.58, 9.54, 9.87], [5.349, 6.469, 9.576], [5.14, 9.879, 8.963], [3.639, 2.18, 1.733], [2.948, 6.404, 5.17], [5.535, 6.985, 4.53], [6.995, 4.636, 10.329], [7.695, 4.235, 4.87], [0.108, 7.949, 7.732], [7.177, 8.083, 8.902], [2.788, 10.361, 0.72], [3.037, 4.186, 3.059], [8.157, 0.877, 1.427], [7.239, 9.649, 0.197], [5.145, 8.444, 6.829], [1.275, 6.455, 9.631], [0.67, 1.862, 3.516], [6.347, 1.35, 10.422], [8.887, 6.36, 5.042], [1.243, 8.031, 1.419], [7.023, 0.071, 5.954], [6.809, 7.181, 0.77], [9.774, 9.816, 3.726], [1.31, 2.242, 0.504], [3.997, 0.437, 7.173], [3.755, 4.984, 7.702], [6.312, 5.619, 7.118], [1.399, 0.366, 5.67], [3.987, 5.237, 0.561], [5.811, 5.195, 2.476], [9.494, 8.321, 1.634], [3.999, 7.587, 2.561], [4.403, 9.588, 4.408], [0.074, 0.056, 1.603], [8.878, 5.555, 7.672], [10.048, 10.66, 7.253], [1.387, 2.249, 7.959], [8.451, 1.43, 4.52], [7.505, 0.397, 8.327], [1.879, 9.916, 8.669], [6.663, 10.318, 3.303], [2.515, 9.027, 6.037], [8.369, 8.644, 6.375], [4.906, 4.589, 4.99], [9.148, 6.68, 9.948], [2.477, 4.011, 9.659], [5.355, 2.727, 7.876], [3.067, 7.343, 7.763], [3.756, 1.682, 9.505], [10.494, 4.234, 9.414], [0.217, 7.798, 4.797], [10.707, 4.51, 4.315], [10.302, 2.578, 6.1], [2.851, 2.955, 5.795], [0.982, 4.862, 1.49], [0.489, 5.462, 6.913], [9.884, 1.58, 9.534], [8.721, 5.643, 2.347]], "Ti": [[0.571, 2.664, 9.549], [5.891, 5.523, 0.595], [0.05, 9.591, 8.441], [2.854, 8.654, 1.314], [10.549, 5.941, 8.805], [8.59, 8.169, 0.204], [5.266, 1.157, 8.9]]}}, "structure_relaxed_by_dft": {"cubic_cell_side_angstrom": 10.797, "positions_angstrom": {"Al": [[0.213, 9.217, 2.381], [2.653, 10.246, 4.686], [6.717, 0.973, 4.429]], "Hf": [[4.016, 5.85, 3.546], [2.613, 3.797, 0.995], [5.617, 8.462, 10.39], [7.397, 6.061, 8.889], [2.006, 0.86, 2.004], [4.252, 2.673, 3.828], [8.43, 0.473, 10.184], [9.475, 4.541, 6.058], [7.335, 5.871, 3.784], [4.58, 6.518, 6.512], [6.268, 3.688, 6.323], [3.24, 3.071, 7.978], [9.61, 1.072, 2.857], [8.7, 1.202, 6.638], [1.371, 7.178, 6.276], [3.209, 6.07, 9.481], [6.817, 9.445, 7.385], [6.203, 0.504, 1.503]], "Nb": [[3.41, 9.562, 7.677], [5.564, 8.731, 3.384], [10.265, 4.57, 2.549], [9.143, 8.289, 4.757], [1.212, 2.117, 5.396]], "O": [[7.547, 7.983, 3.612], [3.107, 1.059, 3.939], [3.605, 7.959, 10.536], [9.588, 2.957, 2.077], [8.04, 3.039, 7.081], [5.17, 9.471, 1.494], [1.825, 9.798, 3.183], [5.612, 2.099, 5.273], [5.954, 1.888, 2.912], [9.611, 9.561, 9.888], [5.36, 6.51, 9.592], [5.154, 9.895, 8.983], [3.633, 2.215, 1.759], [2.965, 6.439, 5.19], [5.546, 7.005, 4.55], [6.991, 4.652, 10.338], [7.706, 4.246, 4.901], [0.108, 7.979, 7.736], [7.197, 8.109, 8.909], [2.836, 10.41, 0.769], [3.047, 4.213, 3.069], [8.193, 0.886, 1.411], [7.294, 9.653, 0.196], [5.173, 8.463, 6.832], [1.283, 6.475, 9.624], [0.661, 1.858, 3.55], [6.341, 1.289, 10.432], [8.901, 6.372, 5.073], [1.273, 8.071, 1.459], [7.016, 0.081, 5.972], [6.856, 7.18, 0.727], [9.798, 9.837, 3.735], [1.325, 2.258, 0.512], [4.015, 0.398, 7.168], [3.762, 5.019, 7.722], [6.314, 5.619, 7.152], [1.412, 0.387, 5.712], [3.991, 5.28, 0.571], [5.829, 5.246, 2.481], [9.553, 8.356, 1.633], [4.024, 7.617, 2.567], [4.401, 9.629, 4.395], [0.087, 0.066, 1.617], [8.895, 5.547, 7.705], [10.08, 10.68, 7.267], [1.391, 2.288, 7.986], [8.476, 1.419, 4.531], [7.552, 0.375, 8.339], [1.883, 9.936, 8.693], [6.694, 10.342, 3.315], [2.517, 9.053, 6.048], [8.392, 8.677, 6.376], [4.929, 4.606, 4.98], [9.169, 6.693, 9.962], [2.521, 4.036, 9.7], [5.327, 2.716, 7.875], [3.086, 7.375, 7.779], [3.734, 1.675, 9.51], [10.547, 4.244, 9.452], [0.213, 7.794, 4.797], [10.725, 4.482, 4.343], [10.313, 2.575, 6.145], [2.859, 2.971, 5.83], [0.977, 4.88, 1.512], [0.473, 5.488, 6.929], [9.925, 1.567, 9.552], [8.744, 5.655, 2.386]], "Ti": [[0.575, 2.661, 9.588], [5.9, 5.544, 0.594], [0.05, 9.617, 8.458], [2.887, 8.688, 1.309], [10.576, 5.951, 8.826], [8.642, 8.187, 0.201], [5.244, 1.144, 8.915]]}}, "run_times": ["melt and quench on the learned potential PET-MAD-S 1.6 (with VASP's single points, to correct its pressure), 6 runs (99 to 102 atoms): 7,617 to 13,079 s each on 4 vCPUs (AMD EPYC).", "r²SCAN+rVV10 relaxation in VASP, 6 runs (99 to 102 atoms): 517 to 1,448 s each on 16 vCPUs (AMD EPYC, Intel Xeon).", "r²SCAN response to a field in VASP, 4 runs (99 to 102 atoms): 1,097 to 2,715 s each on 16 vCPUs (AMD EPYC, Intel Xeon).", "r²SCAN+rVV10 force constants in VASP, 4 runs (99 to 102 atoms): 954 to 1,512 s each on 16 vCPUs (AMD EPYC).", "r²SCAN+rVV10 elastic constants in VASP, 6 runs (99 to 102 atoms): 925 to 2,145 s each on 16 vCPUs (AMD EPYC).", "HSE06 levels in VASP, 4 runs (99 to 102 atoms): 292 to 389 s each on 16 vCPUs (AMD EPYC).", "r²SCAN optical spectrum in VASP, 4 runs (99 to 102 atoms): 884 to 1,687 s each on 16 vCPUs (AMD EPYC)."]}